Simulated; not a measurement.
{"formula": "Sr3Pt2Au", "space_group": "Cmmm", "property": "optical response and colour of a metal", "method": {"name": "r²SCAN", "program": "dft", "known_error": "In our tests on 21 metals, its reflectance near 633 nm missed the measured one by 4 percentage points in the median, but by 19 to 28 in copper, TiN and AuAl₂, and in an earlier test by 38 in VN."}, "notes": ["The spectrum is that of independent particles, without local fields or spin–orbit coupling. The free electrons' damping isn't calculated, but taken as 0.1 eV. The transitions between bands are smeared by 0.1 eV, and their lifetimes, which would smooth peaks and dips, are left out.", "A reflectance is a flat surface's at normal incidence, and the colour is that of its mirror reflection in daylight. They and ε are means over polarisations. The film is free-standing and has that mean ε, and the sunlight is AM1.5G. The sphere is far smaller than the wavelength, and a value for a range is a mean over photon energy.", "The lowest plasmon is taken as the first energy at which ε₁ rises through zero with an ε₂ under 2, or under 5 if that zero is sharp. The strongest peak of energy loss can lie far higher. Over 8 eV ε₁ often grazes zero, so the plasmon can be many eV wide, and another zero could have counted. Its energy hasn't been tested against measurement."], "structure": {"cell": {"a": 5.253, "b": 15.669, "c": 3.714}, "sites": [["Sr", "2a", 0, 0, 0], ["Sr", "4i", 0, 0.327, 0], ["Pt", "4j", 0, 0.1628, 0.5], ["Au", "2c", 0.5, 0, 0.5]], "relaxed_in": "r²SCAN", "starting_structure": "a calculated one from the Alexandria database"}, "values": {"unscreened_plasma_energy_of_free_electrons_eV": 4.49, "least_unscreened_plasma_energy_over_polarisations_eV": 4.25, "polarisation_of_plasmon_and_onset": "none, as they are those of the mean ε", "lowest_plasmon_eV": 10.16, "interband_onset_eV": null, "reflectance_percent": {"450 nm": 52, "550 nm": 51, "633 nm": 55, "650 nm": 55}, "permittivity_at_633_nm": {"ε1": -1.4, "ε2": 19}, "interband_ε2": {"0.5 eV": 9.2, "0.75 eV": 5.8, "1 eV": 6.7, "1.25 eV": 9.7, "1.5 eV": 15, "2 eV": 18, "3 eV": 8.3, "5 eV": 4.7}, "plasmonic_quality_−ε1/ε2_at_633_nm": 0.08, "colour_CIELAB": {"L*": 77, "a*": 2, "b*": 1, "C*": 3}, "sunlight_absorbed_by_an_opaque_piece_percent": 47, "daylight_through_a_10_nm_film_percent": 29, "width_of_hyperbolic_range_eV": 0.0, "absorption_of_a_small_sphere_in_water_um2_per_um3": {"400 to 700 nm": 22, "700 to 1350 nm": 7.7}, "mean_interband_ε2_from_800_to_2500_nm": 8.6}, "ground_state": {"method": "r²SCAN", "program": "dft", "energy_above_hull_meV_per_atom": 73, "magnetic_order": "none"}, "notes_on_the_results": {"notes": ["The free electrons' plasma energy is 4.49 eV (4.6 along a, 4.3 along b and 4.6 along c). The mean ε₁ first rises through zero at 1.06 eV, but with an ε₂ of 9.5 that is too damped to count as a plasmon. The lowest zero that is sharp, or has little loss, is the plasmon at 10.16 eV.", "Up to 8 eV, the mean ε₂ of the transitions between bands has a local peak of 23 at 1.8 eV. It is already over 1 at 0.3 eV, the lowest energy that is looked at, so no onset is given. A clear window, in which it stays under 1 just above the plasmon, is looked for only where the plasmon lies under 5 eV.", "At 633 nm, by axis, ε is 0.64 + 21i along a, −0.89 + 21i along b and −4.0 + 15i along c.", "Between 0.5 and 5 eV, a small sphere of it in water absorbs with its most prominent peak at 4.32 eV, where its cross-section for each volume is 69 μm² per μm³ and ε is −0.51 + 4.1i for the polarisation that absorbs most. The sphere's plasmon needs ε₁ near −3.5 and a small ε₂.", "From 1.64 eV to 2.00 eV, ε₁ is negative for one polarisation and positive for another, and that is the widest of several such stretches. But to count as hyperbolic it has to be larger in size than ε₂ in both, and no such range is 0.05 eV wide. Within that stretch it comes nearest at 1.80 eV, where ε is 4.6 + 25i along a, 4.1 + 25i along b and −3.2 + 18i along c."]}, "run_times": {"this_property": ["r²SCAN single point with independent-particle optics (6 atoms, 384 k-points, 192-point k-mesh for the optics, 114 bands, k·p interpolation between the k-points): 53 s on 4 vCPUs (AMD EPYC)."]}}